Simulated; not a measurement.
{"formula": "Fr2VBr6", "space_group": "I4/mmm", "property": "orbital make-up of the electronic states", "method": {"name": "r²SCAN+U+rVV10 (U = 1 eV on V), with Löwdin's projections of the states", "program": "our DFT code", "known_error": "In our tests on eleven compounds of Cr to Ni, VASP's U, which acts on other orbitals than our DFT code's, gave the d states 1 to 9 points more of the valence edge, in one made the lowest empty state another band's, and moved the d states' centre up by up to 0.4 eV and the anion's p down by up to 0.6 in the five where those were compared, while another choice of orbitals often changes a share by 10 to 60% of itself."}, "notes": ["Our DFT code projects the states on free atoms' orbitals, made orthogonal by Löwdin's method, and our own script averages over energy, so counts and shares are approximate.", "A shell's centre is the mean energy of the middle 80% of its filled states, over all its element's atoms, and its marks are the means around their 10% and 90% points. Its count includes its share of the bonds, so a formally empty shell has one too.", "Energies are from the valence-band top, and states are counted down to −17 eV. A shell may have gaps between its marks, so its centre is a mean and needn't be a level. Weight in a distant band can pull a mark far out, and the centre too.", "The U lowers the filled states of the shell that it acts on and raises the empty ones, so these figures depend on its size.", "The shares of the highest filled and the lowest empty state are means over any states that are degenerate with them. Those within 0.3 eV can differ, since a flatter band nearby can outweigh that state.", "The rest of the states lies in shells that aren't named, such as most elements' outer s, or in no orbital, as between the atoms. Most metals' empty p shells aren't projected on, so their neighbours' counts and shares take in part of that weight.", "These states are calculated without spin–orbit coupling, which would split Br 4p.", "The remaining notes are on the crystal's structure and ground state.", "Nearly all the compounds of Fr from which the hull is built are copies of like elements' compounds, so a missing competing phase is likelier than usual.", "In our tests on five chlorides and bromides, the gap in r²SCAN with a U was up to 1.5 eV too narrow.", "r²SCAN+U+rVV10 can choose the wrong magnetic order, or give one to a crystal that really has none.", "A U can give moments to a compound with one d electron that really has none, as it does the metal SrVO₃, and VO₂, whose ions really pair.", "With a U, an order of the d orbitals can distort a crystal far more than it really does."], "caution": "The crystal's structure or ground state is in some doubt; see the notes after the results.", "structure": {"cell": {"a": 7.529, "c": 10.839}, "sites": [["Fr", "4d", 0, 0.5, 0.25], ["V", "2a", 0, 0, 0], ["Br", "4e", 0, 0, 0.2317], ["Br", "8h", 0.2335, 0.2335, 0]], "relaxed_in": "r²SCAN+U+rVV10 (U = 1 eV on V)", "starting_structure": "a guess, made by putting other elements into another crystal's structure, with its cell estimated from like compounds, by learned potentials and a fit to DFT's volumes"}, "values": {"filled_shells": {"V 3d": {"electrons_per_atom": 3.4, "centre_eV": -2.28, "lower_mark_eV": -4.2, "upper_mark_eV": -0.4}, "Br 4p": {"electrons_per_atom": 5.5, "centre_eV": -1.45, "lower_mark_eV": -3.0, "upper_mark_eV": -0.3}}, "shares_within_0.3_eV_of_the_valence_band_top_percent": {"Br 4p": 89, "V 3d": 9, "the rest": 1}, "shares_within_0.3_eV_of_the_conduction_band_bottom_percent": {"V 3d": 76, "Br 4p": 22, "the rest": 2}, "shares_of_the_highest_filled_state_percent": {"Br 4p": 100}, "shares_of_the_lowest_empty_state_percent": {"V 3d": 79, "Br 4p": 17, "the rest": 4}, "other_spins_edge_below_the_valence_band_top_eV": 0.01, "other_spins_edge_above_the_conduction_band_bottom_eV": 0.95, "top_and_bottom_have_opposite_spins": true}, "ground_state": {"method": "r²SCAN+U+rVV10", "program": "our DFT code", "energy_above_hull_meV_per_atom": 5, "magnetic_order": "ferromagnetic", "kind_of_order_is_decided_in_this_method": false}, "notes_on_the_results": {"notes": ["The remaining notes are on the crystal's structure and ground state.", "The crystal's relaxation began in space group Fm-3m with 9 atoms in the primitive cell, and didn't keep that symmetry.", "The magnetic order is undecided, since the lowest states are too close to rank with confidence. The spins lie 7.5 Å or more apart and hardly couple, so they would be paramagnetic at all but the lowest temperatures.", "The gap depends on the order: in r²SCAN+U+rVV10 and on the same k-points, another state, with opposed spins and no net moment, has a gap that is 0.15 eV wider.", "The electrons with a U may settle in several states, and this is the lowest that a search found in this cell."]}, "run_times": {"this_property": ["Our DFT code, r²SCAN+U+rVV10 single point with density of states (9 atoms, 6×6×6 k-mesh, 10×10×10 k-mesh for the density of states, spin-polarised): 2.4 min on 16 vCPUs (Intel Xeon)."]}}